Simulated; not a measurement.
{"formula": "CaZn5", "space_group": "Pnma", "property": "orbital make-up of the electronic states", "method": {"name": "r²SCAN, with Löwdin's projections of the states", "program": "our DFT code", "known_error": "In our tests on 61 crystals, our DFT code and VASP agreed within 0.05 eV on a centre and 1 point on a share nine times in ten, but another choice of orbitals often changes a share by 10 to 60% of itself, and typically moves a centre by 0.1 eV, or by 0.3 for an early metal's d and 0.7 for a metal's p."}, "notes": ["Our DFT code projects the states on free atoms' orbitals, made orthogonal by Löwdin's method, and our own script averages over energy, so counts and shares are approximate.", "A shell's centre is the mean energy of the middle 80% of its filled states, over all its element's atoms, and its marks are the means around their 10% and 90% points. Its count includes its share of the bonds, so a formally empty shell has one too.", "In our tests against measurement (in arXiv:1505.05245 and arXiv:2007.11150), r²SCAN put the d states of Zn and Cd 1.6 to 3.2 eV too high.", "Energies are from the Fermi level, and states are counted down to −17 eV. A shell may have gaps between its marks, so its centre is a mean and needn't be a level. Weight in a distant band can pull a mark far out, and the centre too.", "Densities of states are of both spins, and are converged to about 5%, except beside narrow peaks and in dips. Those at the Fermi level are averaged over about 0.1 eV, so beside a steep edge they take in its tail.", "The empty d shell of Ca is projected on for the shares, and not for the counts.", "The d shell of Ca is wide enough to take in part of the neighbours' states, so its weight at the Fermi level can be too high."], "caution": "Some of these results are doubtful; see the notes after them.", "values": {"filled_shells": {"Zn 3d": {"electrons_per_atom": 10.0, "centre_eV": -7.57, "lower_mark_eV": -8.2, "upper_mark_eV": -7.0}}, "states_at_the_fermi_level_per_eV_per_atom": 0.36, "mean_states_per_eV_per_atom_in_ranges_from_the_fermi_level": {"−1.5 to 0 eV": 0.37, "−0.3 to 0 eV": 0.4, "0 to 0.3 eV": 0.29, "0 to 1.5 eV": 0.22}, "shares_at_the_fermi_level_percent": {"Ca 3d": 27, "Zn 3d": 2, "the rest": 72}, "states_at_the_fermi_level_per_eV_per_atom_of_its_element": {"Ca 3d": 0.59, "Zn 3d": 0.007}}, "structure": {"cell": {"a": 12.825, "b": 5.112, "c": 6.496}, "sites": [["Ca", "4c", 0.0913, 0.25, 0.1612], ["Zn", "4c", 0.2804, 0.25, 0.8637], ["Zn", "4c", 0.2975, 0.25, 0.4804], ["Zn", "4c", 0.4746, 0.25, 0.9036], ["Zn", "8d", 0.1389, 0.4994, 0.6717]], "relaxed_in": "r²SCAN", "starting_structure": "a guess, made by putting other elements into another crystal's structure, and relaxing or resizing it with learned potentials"}, "ground_state": {"method": "r²SCAN", "program": "our DFT code", "energy_above_hull_meV_per_atom": 16, "magnetic_order": "none"}, "notes_on_the_results": {"notes": ["Within 1.5 eV of the Fermi level the density of states, per eV and atom and averaged over about 0.1 eV, is highest (0.42) at −0.70 eV. It stays above half of that from −1.83 to +0.42 eV, which reaches beyond those 1.5 eV. Within 1.5 eV of the Fermi level it is lowest (0.12) at +0.95 eV.", "The rest of the states lies in shells that aren't named, such as most elements' outer s, or in no orbital, as between the atoms. At the Fermi level it is so large that the named shells are a poor description. Most metals' empty p shells aren't projected on, so their neighbours' counts and shares take in part of that weight.", "The remaining notes are on the crystal's structure and ground state.", "The crystal lies 16 meV per atom above another structure of this formula, one from the Materials Project in space group P6/mmm."]}, "run_times": {"this_property": ["Our DFT code, r²SCAN single point with density of states, 2 runs (24 atoms, 126 k-points, 650-point k-mesh for the density of states): 2.2 to 2.3 min each on 16 vCPUs (Intel Xeon).", "Of these, the runs added for the analysis of the shells (methods run: r²SCAN) used 37 vCPU-minutes.", "Of these, the runs added for the analysis of the Fermi level (methods run: r²SCAN) used 35 vCPU-minutes.", "A calculation may also rest on runs that weren't added for it."]}}